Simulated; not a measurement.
{"formula": "Sr2Pd6SnP", "space_group": "R-3m", "property": "orbital make-up of the electronic states", "method": {"name": "r²SCAN, with Löwdin's projections of the states", "program": "our DFT code", "known_error": "In our tests on 61 crystals, our DFT code and VASP agreed within 0.05 eV on a centre and 1 point on a share nine times in ten, but another choice of orbitals often changes a share by 10 to 60% of itself, and typically moves a centre by 0.1 eV, or by 0.3 for an early metal's d and 0.7 for a metal's p."}, "notes": ["Our DFT code projects the states on free atoms' orbitals, made orthogonal by Löwdin's method, and our own script averages over energy, so counts and shares are approximate.", "A shell's centre is the mean energy of the middle 80% of its filled states, over all its element's atoms, and its marks are the means around their 10% and 90% points. Its count includes its share of the bonds, so a formally empty shell has one too.", "Energies are from the Fermi level, and states are counted down to −12 eV, or −17 for Sn 5s, Sn 5p and P 3p. A shell may have gaps between its marks, so its centre is a mean and needn't be a level. Weight in a distant band can pull a mark far out, and the centre too.", "Densities of states are of both spins, and are converged to about 5%, except beside narrow peaks and in dips. Those at the Fermi level are averaged over about 0.1 eV, so beside a steep edge they take in its tail.", "The rest of the states lies in shells that aren't named, such as most elements' outer s, or in no orbital, as between the atoms. Most metals' empty p shells aren't projected on, so their neighbours' counts and shares take in part of that weight.", "The empty d shell of Sr is projected on for the shares, and not for the counts.", "The d shell of Sr is wide enough to take in part of the neighbours' states, so its weight at the Fermi level can be too high.", "These states are calculated without spin–orbit coupling, which would split Sn 5p."], "values": {"filled_shells": {"Pd 4d": {"electrons_per_atom": 9.4, "centre_eV": -3.0, "lower_mark_eV": -4.7, "upper_mark_eV": -1.7}, "Sn 5s": {"electrons_per_atom": 1.4, "centre_eV": -8.32, "lower_mark_eV": -8.8, "upper_mark_eV": -4.4}, "Sn 5p": {"electrons_per_atom": 3.1, "centre_eV": -2.99, "lower_mark_eV": -5.0, "upper_mark_eV": -0.5}, "P 3p": {"electrons_per_atom": 3.7, "centre_eV": -4.68, "lower_mark_eV": -6.6, "upper_mark_eV": -0.8}}, "states_at_the_fermi_level_per_eV_per_atom": 0.46, "mean_states_per_eV_per_atom_in_ranges_from_the_fermi_level": {"−1.5 to 0 eV": 0.37, "−0.3 to 0 eV": 0.32, "0 to 0.3 eV": 0.46, "0 to 1.5 eV": 0.35}, "shares_at_the_fermi_level_percent": {"Pd 4d": 38, "Sn 5p": 24, "Sr 4d": 13, "P 3p": 5, "the rest": 19}, "states_at_the_fermi_level_per_eV_per_atom_of_its_element": {"Sr 4d": 0.31, "Pd 4d": 0.29, "Sn 5s": 0.018, "Sn 5p": 1.09, "P 3p": 0.24}}, "structure": {"cell": {"a": 6.394, "c": 18.202}, "sites": [["Sr", "6c", 0, 0, 0.2743], ["Pd", "18h", 0.1456, 0.8544, 0.1137], ["Sn", "3a", 0, 0, 0], ["P", "3b", 0, 0, 0.5]], "relaxed_in": "r²SCAN", "starting_structure": "a calculated one from the Alexandria database"}, "ground_state": {"method": "r²SCAN", "program": "our DFT code", "energy_above_hull_meV_per_atom": 50, "magnetic_order": "none"}, "notes_on_the_results": {"notes": ["Within 1.5 eV of the Fermi level the density of states, per eV and atom and averaged over about 0.1 eV, is highest (0.61) at −0.60 eV. It stays above half of that from −0.83 to −0.43 eV. Within 1.5 eV of the Fermi level it is lowest (0.14) at −0.30 eV."]}, "run_times": {"this_property": ["Our DFT code, r²SCAN single point with density of states, 2 runs (10 atoms, 7×7×7 k-mesh, 13×13×13 k-mesh for the density of states): 28 to 29 s each on 16 vCPUs (AMD EPYC).", "Of these, the runs added for the analysis of the shells (methods run: r²SCAN) used 7.7 vCPU-minutes.", "Of these, the runs added for the analysis of the Fermi level (methods run: r²SCAN) used 7.5 vCPU-minutes.", "A calculation may also rest on runs that weren't added for it."]}}